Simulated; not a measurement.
{"formula": "MgMoN2", "space_group": "P6_3/mmc", "property": "thermal expansion", "method": {"name": "the quasi-harmonic approximation to first order (Grüneisen's relation), by finite displacements in r²SCAN", "program": "The DFT code for the forces and stresses, with our own scripts for the phonons and their sums", "known_error": "In our test of r²SCAN on 31 insulators without moments, mostly simple and all bonded in three dimensions, the mean coefficient near 300 K was typically 9% from the measured one, and nine in ten were within 20%, while the seven whose axes were compared, all uniaxial, were typically 1 × 10⁻⁶/K off along an axis and 4 at worst, which a crystal that expands more may exceed."}, "notes": ["The phonons are frozen waves at 4 special wavevectors, in supercells of up to 32 atoms, with the crystal pulled and pushed by up to 0.8%.", "The modes and the stiffness are kept as at 0 K, so above 300 K a real crystal's coefficient usually rises further than these do.", "The full quasi-harmonic approximation, which lets the crystal soften as it swells and here, as a simplification, takes each frequency as a straight line in the strain, tends to overshoot in insulators.", "The listed modes are at the volume of 0 K, and their Grüneisen parameters are for pressure from all sides. A single mode's is less sure than a group's, above all at a low frequency.", "Left out are defects, melting and other changes of phase, and any anharmonicity beyond the modes' shift with strain.", "A mean coefficient is over the directions, and at one temperature unless a range is named. The bulk moduli are Reuss's bound. Those at 0 and 300 K are the static lattice's at those temperatures' volumes, so they have only the softening that comes from swelling. The modes are grouped by frequency, and their Grüneisen parameters are weighted by heat capacity. Those, the thermal pressures and any compliances are at the volume of 0 K with zero-point motion, and the mean coefficient is the thermal pressure over three times the modulus there.", "Wavevectors q are in the reciprocal axes of the conventional cell."], "structure": {"cell": {"a": 2.909, "c": 10.527}, "sites": [["Mg", "2a", 0, 0, 0], ["Mo", "2c", "1/3", "2/3", 0.25], ["N", "4f", "1/3", "2/3", 0.6275]], "relaxed_in": "r²SCAN", "starting_structure": "a measured one from the Crystallography Open Database"}, "values": {"mean_linear_expansion_at_300_K_1e-6_per_K": 5.6, "expansion_by_axis_at_300_K_1e-6_per_K": {"a": 5.3, "b": 5.3, "c": 6.1}, "thermal_pressure_by_axis_at_300_K_MPa_per_K": {"a": 4.3, "b": 4.3, "c": 4.2}, "compliances_at_0_K_per_TPa": {"S11 + S12": 1.44, "S13": -0.22, "S33": 1.91}, "mean_linear_expansion_by_temperature_1e-6_per_K": {"100 K": 1.3, "200 K": 3.9, "300 K": 5.6, "400 K": 6.5, "500 K": 7.0, "700 K": 7.5, "1000 K": 7.8, "1300 K": 8.0}, "mean_linear_expansion_from_300_to_1000_K_1e-6_per_K": 7.2, "fully_quasi_harmonic_expansion_at_300_K_1e-6_per_K": 5.7, "mean_gruneisen_parameter_at_300_K": 1.48, "mean_frequency_by_half_of_the_modes_cm-1": {"lower": 297, "upper": 605}, "gruneisen_parameter_by_half_of_the_modes": {"lower": 1.5, "upper": 1.5}, "part_of_mean_expansion_by_half_of_the_modes_1e-6_per_K": {"lower": 3.5, "upper": 2.1}, "thermal_pressure_at_300_K_MPa_per_K": 4.3, "zero_point_swelling_percent_of_volume": 0.78, "volume_at_300_K_Å3_per_atom": 9.74, "density_at_300_K_g_per_cm3": 6.32, "static_bulk_modulus_GPa": 263, "bulk_modulus_at_0_K_GPa": 256, "bulk_modulus_at_300_K_GPa": 254, "heat_capacity_at_constant_pressure_at_300_K_J_per_K_mol_atoms": 17.1, "specific_heat_at_300_K_J_per_g_K": 0.461, "calculated_wavevectors": [{"at": "A", "percent_of_zone": 6.2, "modes_as_cm-1_and_gruneisen_parameter": [[79, 2.1], [79, 2.1], [79, 2.1], [79, 2.1], [138, 1.4], [138, 1.4], [246, 2.32], [246, 2.32], [246, 2.32], [246, 2.32], [455, 1.2], [455, 1.2], [534, 1.56], [534, 1.56], [534, 1.56], [534, 1.56], [571, 1.48], [571, 1.48], [571, 1.48], [571, 1.48], [777, 1.08], [777, 1.08], [790, 1.19], [790, 1.19]]}, {"at": "q = (1/4, 0, 1/2)", "percent_of_zone": 37.5, "modes_as_cm-1_and_gruneisen_parameter": [[186, 1.17], [186, 1.17], [191, 1.14], [191, 1.14], [268, 1.39], [268, 1.39], [270, 2.01], [270, 2.01], [347, 1.59], [347, 1.59], [366, 1.87], [366, 1.87], [540, 1.54], [540, 1.54], [568, 1.55], [568, 1.55], [569, 1.57], [569, 1.57], [607, 1.41], [607, 1.41], [653, 1.3], [653, 1.3], [723, 1.14], [723, 1.14]]}, {"at": "L", "percent_of_zone": 18.8, "modes_as_cm-1_and_gruneisen_parameter": [[259, 0.88], [259, 0.88], [269, 0.99], [269, 0.99], [291, 1.82], [291, 1.82], [303, 2.07], [303, 2.07], [362, 1.48], [362, 1.48], [444, 1.34], [444, 1.34], [539, 1.55], [539, 1.55], [564, 1.65], [564, 1.65], [569, 1.51], [569, 1.51], [617, 1.49], [617, 1.49], [637, 1.32], [637, 1.32], [676, 1.25], [676, 1.25]]}, {"at": "q = (1/4, 1/4, 1/2)", "percent_of_zone": 37.5, "modes_as_cm-1_and_gruneisen_parameter": [[263, 1.2], [263, 1.2], [284, 1.2], [284, 1.2], [309, 1.83], [309, 1.83], [332, 1.54], [332, 1.54], [351, 1.35], [351, 1.35], [407, 1.39], [407, 1.39], [556, 1.56], [556, 1.56], [565, 1.57], [565, 1.57], [586, 1.59], [586, 1.59], [604, 1.51], [604, 1.51], [615, 1.35], [615, 1.35], [668, 1.24], [668, 1.24]]}]}, "measured": ["Measured: volume 9.68 Å³/atom (298 K, diffraction)."], "ground_state": {"method": "r²SCAN", "program": "dft", "energy_above_hull_meV_per_atom": 0, "magnetic_order": "none"}, "notes_on_the_results": {"notes": ["As a check, a set that samples the zone more coarsely (2 special wavevectors, in supercells of up to 32 atoms) gives a mean coefficient of 5.5 × 10⁻⁶/K and a mean Grüneisen parameter of 1.46. Along an axis the two sets' coefficients differ by up to 0.3 × 10⁻⁶/K. Both sets were chosen by the learned potentials PET-OMAD and PET-MAD, which give 5.9 and 6.1 × 10⁻⁶/K for the mean coefficient, on structures that the potentials relaxed and DFT didn't.", "In the coarser set of wavevectors, the Grüneisen parameters of the groups of modes differ by up to 0.02, and their mean frequencies by up to 1%.", "No mode at these wavevectors has a negative Grüneisen parameter.", "In DFT the crystal has no imaginary mode at the wavevectors that were calculated for these numbers, near the volume that zero-point motion gives it. It is stable throughout the zone in the learned potentials PET-OMAD, PET-MAD and PET-OMat, on structures that the potentials relaxed and DFT didn't.", "A separate calculation of its harmonic spectrum, by frozen waves, found no imaginary mode at its own wavevectors.", "The remaining notes are on the crystal's structure and ground state.", "At its size, the gap in r²SCAN is typically 20 to 40% too narrow, by our tests, and can be under half the real one."]}, "run_times": {"this_property": ["The learned potential PET-OMAD, relaxation, and quasi-harmonic phonons in supercells (8-atom unit cell): 77 s on 4 vCPUs (Intel Xeon).", "The learned potential PET-MAD, relaxation, and quasi-harmonic phonons in supercells (8-atom unit cell): 1.8 min on 4 vCPUs (Intel Xeon).", "The learned potential PET-OMat, relaxation, and quasi-harmonic phonons in supercells (8-atom unit cell): 78 s on 4 vCPUs (Intel Xeon).", "r²SCAN single point, 12 runs (8 atoms, 784 k-points): 9 to 12 s each on 4 vCPUs (AMD EPYC), summing to 2.1 min.", "r²SCAN single point, 52 runs: from 18 s (16 atoms, 336 k-points) to 95 s (32 atoms, 168 k-points) on 16 vCPUs, summing to 39 min.", "Together these used 11 vCPU-hours."]}}